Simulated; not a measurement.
{"material": "CuAu(101) on Li₂O(111) (antifluorite structure)", "family": "metal films on oxides and halides", "design": {"metal": "CuAu(101)", "substrate": "Li2O(111)"}, "interface": "CuAu(101) on Li₂O(111) (antifluorite structure)", "metal_structure": "L1₀", "model": "A clean film on a clean face, at 0 K. It is strained to a common cell with at least six of its atoms to a layer, and never to a smaller one or a multiple of that, even where the two lattices match, so it usually meets the face at many different sites. The work of adhesion is the work to part them, or twice the metal's surface energy if that is less. The contact angle follows from it by the Young–Dupré equation.", "method": "r²SCAN+rVV10 with PAW at 450 eV, in the DFT code. The learned potential PET-MAD searched for the face's reconstruction and the film's placing, and DFT relaxed the lowest that it found, with the ceramic's lower half held and the film's outer layers rigid. There is no dipole correction. Each material's crystal and surface energy, and an insulator's band edges, were calculated once beforehand, and aren't among this design's timed runs.", "check_against_measurements": {"summary": "The work of adhesion was compared with published wetting, mostly read at second hand (Harding 1970, Ogino 1973, Li 1992, Gladkikh 2015, and others). Nearly all is of liquid drops, whose works were divided by 0.78, the median ratio of the liquids' measured tensions to the calculated surface energies. On 46 pairs, changes were 0.73 J/m² off, against 0.84 for predicting none, but changes of substrate alone were no better than predicting none, and Fe, Co and Ni on silica came out about 1 J/m² too low. So the least change is supported only for a change of metal. A single contact angle, fitted to all pairs, does better, at 0.60. Pairs that reacted in the laboratory were left out, though some are allowed here, such as Ti on MgO. The angle was not scored, and the height and the barrier are unchecked. Three pairs that were found later, on Y₂O₃ and BaTiO₃, were missed by 0.4 to 0.6 J/m², and leave those figures nearly as they are. Only 16 of the listed crystals were compared, so the rest are unchecked, as are films of Sb, Bi and compounds.", "properties": {"work of adhesion": {"bar": "missed, with an error in a change of 0.73 J/m² where at most 0.45 was allowed, and 73% of signs right where 80% were needed", "least_change_taken_as_resolved": "0.8 J/m²"}}, "failed": {"a work of adhesion's change between two substrates": "an error in a change of 0.68 J/m², against a bar of 0.45 and 0.60 for predicting no change"}}, "warnings": ["The film is perfectly ordered, and none of its elements is let gather at a face. Its contact angle is only formal."], "work_of_adhesion_J_per_m2": 0.66, "work_to_part_J_per_m2": 0.66, "work_to_part_before_sides_relax_J_per_m2": 0.69, "work_to_part_by_PET_MAD_J_per_m2": 0.39, "given_back_as_sides_relax_J_per_m2": {"film": 0.01, "ceramic": 0.01}, "contact_angle_degrees": 122, "metal_surface_energy_J_per_m2": 1.41, "ceramic_surface_energy_mean_of_both_faces_J_per_m2": 0.76, "first_layer_above_highest_ceramic_atom_angstrom": 2.52, "first_layer_to_nearest_ceramic_atom": {"Au–Li": {"least_angstrom": 2.73, "mean_angstrom": 2.83, "film_atoms": 5, "film_atoms_near_the_least": 5, "near_means_within_angstrom": 0.35}, "Au–O": {"least_angstrom": 3.22, "mean_angstrom": 3.35, "film_atoms": 5, "film_atoms_near_the_least": 5, "near_means_within_angstrom": 0.35}, "Cu–Li": {"least_angstrom": 2.72, "mean_angstrom": 2.81, "film_atoms": 5, "film_atoms_near_the_least": 5, "near_means_within_angstrom": 0.35}, "Cu–O": {"least_angstrom": 3.23, "mean_angstrom": 3.44, "film_atoms": 5, "film_atoms_near_the_least": 3, "near_means_within_angstrom": 0.35}}, "in_the_top_angstrom_of_a_cell_of_the_bare_face": "1 Li and 1 O", "area_angstrom2": 63.1, "film_principal_strains": [0.0474, -0.0668], "angle_as_laid_between_film_shortest_in_plane_bond_and_face_shortest_repeat_degrees": 26.3, "k_mesh": [5, 2, 1], "electron_barrier_with_HSE06_edges_eV": 5.19, "ceramic_HSE06_gap_on_its_mesh_eV": 6.67, "barrier_range_over_the_middle_atoms_eV": 0.12, "barrier_definition": "The bulk's HSE06 conduction edge, lined up on the electrostatic potential at the slab's middle atoms, less the slab's r²SCAN+rVV10 Fermi level. The range is the span of those atoms' line-ups. That span is between single sites of a thin, relaxed slab, and isn't the mean's error. In 173 test designs the innermost atoms alone moved the mean by at most about 0.25 eV.", "bulk_HSE06_and_r2SCAN_edges_seconds_on_16_CPUs": 6, "crystals": ["CuAu is indexed in P4/mmm, with a = 2.845 Å, c = 3.533 Å, as DFT relaxed it. It started from the Crystallography Open Database's entry 9004223, which PET-MAD relaxed first."], "structure_relaxed_by_PET_MAD": {"cell_angstrom": [[4.839, 2.794, 0.0], [-8.064, 8.381, 0.0], [0.0, 0.0, 29.477]], "elements": ["Li", "Li", "Li", "Li", "Li", "Li", "Li", "O", "O", "O", "O", "O", "O", "O", "Li", "Li", "Li", "Li", "Li", "Li", "Li", "Li", "Li", "Li", "Li", "Li", "Li", "Li", "O", "O", "O", "O", "O", "O", "O", "Li", "Li", "Li", "Li", "Li", "Li", "Li", "Li", "Li", "Li", "Li", "Li", "Li", "Li", "O", "O", "O", "O", "O", "O", "O", "Li", "Li", "Li", "Li", "Li", "Li", "Li", "Li", "Li", "Li", "Li", "Li", "Li", "Li", "O", "O", "O", "O", "O", "O", "O", "Li", "Li", "Li", "Li", "Li", "Li", "Li", "Cu", "Cu", "Cu", "Cu", "Cu", "Au", "Au", "Au", "Au", "Au", "Cu", "Cu", "Cu", "Cu", "Cu", "Au", "Au", "Au", "Au", "Au", "Cu", "Cu", "Cu", "Cu", "Cu", "Au", "Au", "Au", "Au", "Au", "Cu", "Cu", "Cu", "Cu", "Cu", "Au", "Au", "Au", "Au", "Au"], "positions_angstrom": [[-6.456, 7.446, 5.5], [-0.005, 7.446, 5.5], [-3.231, 7.446, 5.5], [1.608, 4.652, 5.5], [-1.618, 4.652, 5.5], [-4.844, 10.239, 5.5], [-0.005, 1.859, 5.5], [-3.229, 9.308, 6.133], [-1.616, 6.515, 6.133], [-4.842, 6.515, 6.133], [-0.004, 3.721, 6.133], [-3.229, 3.721, 6.133], [-6.455, 9.308, 6.133], [3.222, 3.721, 6.133], [-4.843, 8.378, 6.797], [-3.23, 5.585, 6.797], [-1.618, 8.378, 6.797], [-1.618, 2.791, 6.797], [-0.005, 5.585, 6.797], [4.834, 2.791, 6.797], [1.608, 2.791, 6.797], [-3.226, 9.31, 8.118], [-1.613, 6.516, 8.118], [-4.839, 6.516, 8.118], [-0.0, 3.723, 8.118], [-3.226, 3.723, 8.118], [-6.452, 9.31, 8.118], [3.226, 3.723, 8.118], [-4.837, 8.381, 8.782], [-3.224, 5.588, 8.782], [-1.611, 8.381, 8.782], [-1.611, 2.794, 8.782], [0.002, 5.588, 8.782], [-8.062, 8.381, 8.782], [1.615, 2.794, 8.782], [-6.451, 7.45, 9.442], [0.0, 7.45, 9.442], [-3.226, 7.45, 9.442], [1.613, 4.656, 9.442], [-1.613, 4.656, 9.442], [3.226, 1.862, 9.442], [0.0, 1.862, 9.442], [-4.839, 8.38, 10.764], [-3.224, 5.587, 10.764], [-1.612, 8.38, 10.766], [-1.614, 2.793, 10.766], [0.0, 5.588, 10.766], [0.002, 0.0, 10.765], [1.615, 2.794, 10.764], [-6.448, 7.45, 11.414], [0.003, 7.449, 11.416], [-3.222, 7.45, 11.413], [1.616, 4.658, 11.416], [-1.611, 4.656, 11.416], [-4.836, 10.243, 11.414], [0.004, 1.862, 11.414], [-3.23, 9.31, 12.082], [-1.612, 6.519, 12.086], [-4.833, 6.516, 12.081], [0.001, 3.721, 12.08], [-3.229, 3.727, 12.085], [1.613, 0.937, 12.083], [3.23, 3.722, 12.085], [-6.449, 7.45, 13.407], [-0.004, 7.452, 13.44], [-3.228, 7.452, 13.432], [1.611, 4.655, 13.42], [-1.603, 4.654, 13.424], [3.232, 1.859, 13.436], [-0.002, 1.865, 13.436], [-3.226, 9.311, 14.051], [-1.608, 6.519, 14.06], [-4.838, 6.521, 14.044], [0.001, 3.726, 14.044], [-3.227, 3.721, 14.07], [1.616, 0.93, 14.061], [3.23, 3.728, 14.055], [-4.861, 8.368, 14.74], [-3.2, 5.576, 14.733], [-1.621, 8.409, 14.738], [-1.63, 2.795, 14.741], [0.006, 5.578, 14.738], [0.028, -0.012, 14.731], [1.626, 2.801, 14.732], [1.119, 6.654, 17.263], [-4.354, 13.918, 17.389], [-1.5, 7.75, 17.374], [0.847, 11.696, 17.332], [-1.859, 12.777, 17.302], [0.847, 9.164, 17.195], [3.441, 8.031, 17.127], [-1.697, 10.268, 17.125], [-4.334, 11.391, 17.175], [-6.879, 12.511, 17.154], [2.031, 8.198, 19.431], [-3.477, 15.462, 19.443], [-0.584, 9.319, 19.462], [-3.136, 10.432, 19.423], [-5.743, 11.552, 19.454], [-0.371, 6.799, 19.535], [-5.881, 14.062, 19.542], [1.864, 10.704, 19.57], [-0.706, 11.832, 19.521], [-3.289, 12.937, 19.567], [0.785, 5.997, 21.761], [-4.698, 13.26, 21.761], [3.043, 9.908, 21.761], [0.463, 11.025, 21.761], [-2.118, 12.142, 21.761], [0.624, 8.511, 21.761], [3.204, 7.393, 21.761], [-1.957, 9.628, 21.761], [-4.537, 10.746, 21.761], [-2.279, 14.657, 21.761], [1.674, 7.535, 23.977], [-3.81, 14.799, 23.977], [-0.907, 8.653, 23.977], [-3.488, 9.77, 23.977], [-1.23, 13.681, 23.977], [4.093, 8.932, 23.977], [-6.23, 13.402, 23.977], [1.512, 10.05, 23.977], [-1.068, 11.167, 23.977], [-3.649, 12.284, 23.977]]}, "structure_relaxed_by_DFT": {"cell_angstrom": [[4.839, 2.794, 0.0], [-8.064, 8.381, 0.0], [0.0, 0.0, 29.477]], "elements": ["Li", "Li", "Li", "Li", "Li", "Li", "Li", "O", "O", "O", "O", "O", "O", "O", "Li", "Li", "Li", "Li", "Li", "Li", "Li", "Li", "Li", "Li", "Li", "Li", "Li", "Li", "O", "O", "O", "O", "O", "O", "O", "Li", "Li", "Li", "Li", "Li", "Li", "Li", "Li", "Li", "Li", "Li", "Li", "Li", "Li", "O", "O", "O", "O", "O", "O", "O", "Li", "Li", "Li", "Li", "Li", "Li", "Li", "Li", "Li", "Li", "Li", "Li", "Li", "Li", "O", "O", "O", "O", "O", "O", "O", "Li", "Li", "Li", "Li", "Li", "Li", "Li", "Cu", "Cu", "Cu", "Cu", "Cu", "Au", "Au", "Au", "Au", "Au", "Cu", "Cu", "Cu", "Cu", "Cu", "Au", "Au", "Au", "Au", "Au", "Cu", "Cu", "Cu", "Cu", "Cu", "Au", "Au", "Au", "Au", "Au", "Cu", "Cu", "Cu", "Cu", "Cu", "Au", "Au", "Au", "Au", "Au"], "positions_angstrom": [[-6.456, 7.446, 5.5], [-0.005, 7.446, 5.5], [-3.231, 7.446, 5.5], [1.608, 4.652, 5.5], [-1.618, 4.652, 5.5], [-4.844, 10.239, 5.5], [-0.005, 1.859, 5.5], [-3.229, 9.308, 6.133], [-1.616, 6.515, 6.133], [-4.842, 6.515, 6.133], [-0.004, 3.721, 6.133], [-3.229, 3.721, 6.133], [-6.455, 9.308, 6.133], [3.222, 3.721, 6.133], [-4.843, 8.378, 6.797], [-3.23, 5.585, 6.797], [-1.618, 8.378, 6.797], [-1.618, 2.791, 6.797], [-0.005, 5.585, 6.797], [4.834, 2.791, 6.797], [1.608, 2.791, 6.797], [-3.226, 9.31, 8.118], [-1.613, 6.516, 8.118], [-4.839, 6.516, 8.118], [-0.0, 3.723, 8.118], [-3.226, 3.723, 8.118], [-6.452, 9.31, 8.118], [3.226, 3.723, 8.118], [-4.837, 8.381, 8.782], [-3.224, 5.588, 8.782], [-1.611, 8.381, 8.782], [-1.611, 2.794, 8.782], [0.002, 5.588, 8.782], [-8.062, 8.381, 8.782], [1.615, 2.794, 8.782], [-6.451, 7.45, 9.442], [0.0, 7.45, 9.442], [-3.226, 7.45, 9.442], [1.613, 4.656, 9.442], [-1.613, 4.656, 9.442], [3.226, 1.862, 9.442], [0.0, 1.862, 9.442], [-4.834, 8.378, 10.757], [-3.218, 5.584, 10.756], [-1.607, 8.378, 10.758], [-1.608, 2.79, 10.758], [0.006, 5.585, 10.758], [0.008, -0.003, 10.757], [1.621, 2.791, 10.757], [-6.444, 7.447, 11.426], [0.008, 7.445, 11.428], [-3.217, 7.445, 11.425], [1.622, 4.653, 11.426], [-1.607, 4.652, 11.427], [-4.832, 10.239, 11.427], [0.009, 1.857, 11.426], [-3.219, 9.304, 12.072], [-1.602, 6.514, 12.073], [-4.824, 6.511, 12.069], [0.011, 3.716, 12.068], [-3.219, 3.722, 12.074], [1.623, 0.93, 12.074], [3.241, 3.718, 12.072], [-6.436, 7.442, 13.4], [0.012, 7.442, 13.418], [-3.212, 7.444, 13.414], [1.624, 4.648, 13.402], [-1.592, 4.648, 13.407], [3.245, 1.852, 13.418], [0.017, 1.859, 13.419], [-3.214, 9.298, 14.052], [-1.592, 6.511, 14.063], [-4.819, 6.511, 14.047], [0.018, 3.715, 14.041], [-3.215, 3.713, 14.071], [1.63, 0.927, 14.073], [3.25, 3.718, 14.055], [-4.834, 8.359, 14.74], [-3.192, 5.568, 14.728], [-1.6, 8.393, 14.733], [-1.609, 2.788, 14.729], [0.024, 5.566, 14.73], [0.037, -0.021, 14.725], [1.642, 2.8, 14.732], [1.13, 6.729, 17.257], [-4.369, 14.016, 17.405], [-1.504, 7.848, 17.394], [0.825, 11.78, 17.34], [-1.838, 12.857, 17.304], [0.836, 9.236, 17.199], [3.437, 8.129, 17.16], [-1.717, 10.346, 17.168], [-4.331, 11.48, 17.182], [-6.896, 12.577, 17.186], [2.0, 8.188, 19.43], [-3.5, 15.457, 19.454], [-0.602, 9.313, 19.457], [-3.166, 10.424, 19.436], [-5.758, 11.545, 19.444], [-0.398, 6.795, 19.527], [-5.909, 14.055, 19.538], [1.834, 10.695, 19.558], [-0.735, 11.827, 19.521], [-3.314, 12.932, 19.549], [0.775, 5.972, 21.727], [-4.709, 13.235, 21.727], [3.033, 9.883, 21.727], [0.452, 11.0, 21.727], [-2.128, 12.118, 21.727], [0.613, 8.486, 21.727], [3.194, 7.369, 21.727], [-1.967, 9.604, 21.727], [-4.548, 10.721, 21.727], [-2.29, 14.632, 21.727], [1.663, 7.51, 23.943], [-3.821, 14.774, 23.943], [-0.918, 8.628, 23.943], [-3.498, 9.745, 23.943], [-1.24, 13.656, 23.943], [4.082, 8.907, 23.943], [-6.24, 13.377, 23.943], [1.502, 10.025, 23.943], [-1.079, 11.142, 23.943], [-3.66, 12.26, 23.943]]}, "run_times": ["search of a film's placings with PET-MAD (124 atoms): 64 s on 16 vCPUs (AMD EPYC).", "r²SCAN+rVV10 relaxation of a slab, 5 runs (40 to 124 atoms): 39 to 182 s each on 16 vCPUs (AMD EPYC, Intel Xeon).", "r²SCAN+rVV10 levels of a slab (124 atoms): 158 s on 16 vCPUs (AMD EPYC)."]}